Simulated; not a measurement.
{"formula": "CoAs3", "space_group": "Im-3", "property": "the elastic constants, and the bulk, shear and Young's moduli", "method": {"name": "small strains, starting from the crystal as relaxed in PBE+U (U = 3.32 eV on Co)", "program": "our DFT code", "run_in": "PBE+U", "as_run": ["Our DFT code strained the relaxed crystal, in PBE+U."], "in_general": "The cell is strained slightly along each independent direction, its atoms are relaxed, and the elastic constants are read from the stresses, in the ground state's own method and magnetic order. The moduli are Hill's means for a dense polycrystal at 0 K. They say how a perfect crystal gives at first, and nothing of when it yields or breaks. Our DFT code, VASP or ABINIT gives the forces and stresses, and our own scripts fit the constants to them. Outside our DFT code they also relax the atoms, and they correct VASP's stress for its cutoff."}, "notes": ["Our DFT code strained the relaxed crystal, in PBE+U."], "structure": {"cell": {"a": 8.266}, "sites": [["Co", "8c", 0.25, 0.25, 0.25], ["As", "24g", 0, 0.151, 0.3425]], "relaxed_in": "PBE+U (U = 3.32 eV on Co)", "starting_structure": "a measured one from the Crystallography Open Database"}, "values": {"bulk_modulus_in_GPa": 111, "shear_modulus_in_GPa": 83, "Young's_modulus_in_GPa": 200}, "notes_on_the_results": {"notes": ["Elastic constants in GPa (atoms relaxed under strains of about 2%): C₁₁ = 238, C₁₂ = 47.9, C₄₄ = 76.3.", "A polycrystal, by Hill's mean: bulk modulus 111 GPa, shear modulus 83.3 GPa, Young's modulus 200 GPa, Poisson's ratio 0.20."]}, "run_times": {"this_calculation": ["Our DFT code, PBE+U relaxation in a fixed cell for the elastic constants, 2 runs (16 atoms, 10×10×10 k-mesh, 5 steps): 3.3 to 3.4 min each on 16 vCPUs (AMD EPYC)."]}}